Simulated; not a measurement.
{"formula": "Pr2NiZrO6", "space_group": "P2_1/c", "property": "magnetic ground state among collinear orders", "method": {"name": "r²SCAN+U (U = 2.4 eV on Ni)", "program": "our DFT code", "known_error": "On oxides and halides with a U in our tests, it told rightly whether a magnet has a net moment or is an antiferromagnet in 158 of 184, missed measured ordered moments by 0.3 μB on average, and gave an order to 10 of 11 that really have none. Its competing phases and elements may have used one too. Put on one zero, their energies agreed within 0.13 meV per atom in nine of ten, but about one magnetic run in fifty ended in another state."}, "notes": ["The moments are spins alone, and a site's is that within a sphere whose radius is about 0.4 of its atom's shortest bond.", "A label such as O1 counts that element's sites, in the structure's order.", "Pr is calculated as trivalent, with its 4f electrons held in the core, so their moment and levels are left out. Its PAW file is pslibrary's, regenerated with an added f projector that was set by agreement with VASP.", "Pr's filled 4f level can really lie above the anions' bands, and narrow the gap greatly.", "In our tests on oxides of divalent Mn or Ni, the gap in r²SCAN with a U was mostly too narrow, by up to 1.8 eV."], "caution": "Some of these results are doubtful; see the notes after them.", "values": {"magnetic_order_without_4f_moments": "antiferromagnetic", "kind_of_order_is_decided_in_this_method": true, "net_moment_without_4f_moments_μB_per_formula_unit": 0.0, "site_moments_without_4f_moments_μB": {"Ni": [1.71, -1.71], "O1": [0.03, -0.03], "O2": [0.04, -0.04], "O3": [0.03, -0.03]}, "list_of_orders": [{"order": "the ground state's order (spins opposed in all of the Ni–Ni pairs at 5.60 Å, all at 5.66 Å, none at 5.71 Å and none at 5.80 Å)", "energy_meV_per_magnetic_atom": -3.7}, {"order": "spins opposed in all of the Ni–Ni pairs at 5.60 Å, none at 5.66 Å, all at 5.71 Å and none at 5.80 Å", "energy_meV_per_magnetic_atom": -3.6}, {"order": "spins opposed in all of the Ni–Ni pairs at 5.60 Å, half at 5.66 Å, half at 5.71 Å and none at 5.80 Å", "energy_meV_per_magnetic_atom": -2.7}, {"order": "spins opposed in none of the Ni–Ni pairs at 5.60 Å, half at 5.66 Å, half at 5.71 Å and all at 5.80 Å", "energy_meV_per_magnetic_atom": -2.4}, {"order": "parallel spins", "energy_meV_per_magnetic_atom": 0}]}, "structure": {"cell": {"a": 5.595, "b": 5.804, "c": 9.717, "beta": 124.47}, "sites": [["Pr", "4e", 0.2329, 0.056, 0.7486], ["Ni", "2a", 0, 0, 0], ["Zr", "2d", 0.5, 0, 0.5], ["O", "4e", 0.1492, 0.2005, 0.4481], ["O", "4e", 0.2453, 0.7047, 0.4453], ["O", "4e", 0.3517, 0.0341, 0.2498]], "relaxed_in": "r²SCAN+U (U = 2.4 eV on Ni)", "starting_structure": "a calculated one from the Open Quantum Materials Database"}, "ground_state": {"method": "r²SCAN+U", "program": "our DFT code", "energy_above_hull_meV_per_atom": 8}, "notes_on_the_results": {"notes": ["By their coarse meshes of k-points, the list's energies can be several meV off.", "Spins are opposed in all of the Ni–Ni pairs at 5.60 Å and in all at 5.66 Å. The spins form alternating (1 0 −2) layers, 4.6 Å apart.", "This is the lowest state found from nine collinear starts. The list's distances and energies, per Ni, are from rougher runs with fewer k-points, on the structure relaxed from parallel spins. With the full k-points, and relaxed only where that promised a gain, this state lies 3.7 meV per Ni below parallel spins. Relaxing this order promised next to no gain, so its structure is the one to which the parallel start relaxed. The list leaves out further states, from −1.2 up."]}}